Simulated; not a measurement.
{"formula": "Sr2Zn4AlSn3", "space_group": "P-4m2", "property": "Mössbauer parameters", "of": {"nucleus": "119Sn"}, "method": {"name": "r²SCAN", "program": "dft", "known_error": "In our tests its isomer shifts missed 27 measured ones by 0.12 mm/s on average, and its splittings were typically a quarter off, and too large for tin(II)."}, "notes": ["The parameters are for atoms at rest. Velocities are for the γ ray of 23.87 keV. The splitting has the sign of eQVzz, for the excited level's tabulated quadrupole moment Q of −132 mb (Stone, IAEA, INDC(NDS)-0833, 2021). A site's number counts its element's sites in the structure's order.", "The isomer shift is against CaSnO₃ or SnO₂, from the density at the nucleus by a straight line that is fitted to the measured shifts of 27 sites. How well it ranks similar crystals hasn't been tested.", "Spin–orbit coupling is left out, which can move the gradients at and beside Sn. In our tests it moved some heavy elements' by next to nothing, and Bi's in Bi₂Se₃ by over half."], "values": {"sites": {"Sn1": {"isomer_shift_mm_per_s": 1.97, "quadrupole_splitting_mm_per_s": 1.13, "Vzz_1e21_V_per_m2": -13.6, "asymmetry": 0, "Vzz_axis": "along c"}, "Sn2": {"isomer_shift_mm_per_s": 1.78, "quadrupole_splitting_mm_per_s": -0.05, "Vzz_1e21_V_per_m2": 0.65, "asymmetry": 0.26, "Vzz_axis": "at right angles to c"}}, "mean_isomer_shift_mm_per_s": 1.84}, "structure": {"cell": {"a": 4.506, "c": 11.42}, "sites": [["Sr", "2g", 0, 0.5, 0.2486], ["Zn", "1a", 0, 0, 0], ["Zn", "1b", 0.5, 0.5, 0], ["Zn", "2g", 0, 0.5, 0.6335], ["Al", "1c", 0.5, 0.5, 0.5], ["Sn", "1d", 0, 0, 0.5], ["Sn", "2g", 0, 0.5, 0.8648]], "relaxed_in": "r²SCAN", "starting_structure": "a calculated one from the Alexandria database"}, "ground_state": {"method": "r²SCAN", "program": "dft", "energy_above_hull_meV_per_atom": 11, "magnetic_order": "none"}, "notes_on_the_results": {"notes": ["At Sn2, a coarser mesh of k-points changes the quadrupole splitting by 0.01 mm/s.", "By Löwdin's projections, Sn1's valence shell holds 1.47 s and 3.19 p electrons, of which the p orbital along the axis of Vzz holds 1.23 electrons, and the two across it 0.98 each on average; Sn2's valence shell holds 1.49 s and 3.72 p electrons, of which the p orbital along the axis of Vzz holds 1.22 electrons, and the two across it 1.25 each on average. These counts move charge from anions to cations, so they compare only between sites with like neighbours, and to about 0.03 electron. In our tests such counts followed large changes of a gradient, but not always those of about 10%. In a few test crystals an s electron was worth about +3.6 mm/s of shift, and a p electron −0.4."]}, "run_times": {"this_property": ["r²SCAN single point with electric field gradients (10 atoms, 1,620 k-points): 32 s on 16 vCPUs (AMD EPYC).", "r²SCAN single point with electric field gradients (10 atoms, 784 k-points): 59 s on 4 vCPUs (AMD EPYC).", "r²SCAN single point (10 atoms, 384 k-points): 40 s on 4 vCPUs (AMD EPYC).", "Together these used 15 vCPU-minutes."]}}